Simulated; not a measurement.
{"formula": "BaCu2GaSn", "space_group": "P4/nmm", "property": "Mössbauer parameters", "of": {"nucleus": "119Sn"}, "method": {"name": "r²SCAN", "program": "dft", "known_error": "In our tests its isomer shifts missed 27 measured ones by 0.12 mm/s on average, and its splittings were typically a quarter off, and too large for tin(II)."}, "notes": ["The parameters are for atoms at rest. Velocities are for the γ ray of 23.87 keV. The splitting has the sign of eQVzz, for the excited level's tabulated quadrupole moment Q of −132 mb (Stone, IAEA, INDC(NDS)-0833, 2021).", "The isomer shift is against CaSnO₃ or SnO₂, from the density at the nucleus by a straight line that is fitted to the measured shifts of 27 sites. How well it ranks similar crystals hasn't been tested.", "Spin–orbit coupling is left out, which can move the gradients at and beside Sn. In our tests it moved some heavy elements' by next to nothing, and Bi's in Bi₂Se₃ by over half."], "structure": {"origin_choice": 2, "cell": {"a": 4.585, "c": 10.456}, "sites": [["Ba", "2c", 0.25, 0.25, 0.2367], ["Cu", "2a", 0.75, 0.25, 0], ["Cu", "2c", 0.25, 0.25, 0.6461], ["Ga", "2c", 0.25, 0.25, 0.8991], ["Sn", "2b", 0.75, 0.25, 0.5]], "relaxed_in": "r²SCAN", "starting_structure": "a calculated one from the Open Quantum Materials Database"}, "values": {"sites": {"Sn": {"isomer_shift_mm_per_s": 2.1, "quadrupole_splitting_mm_per_s": 1.6, "Vzz_1e21_V_per_m2": -19.3, "asymmetry": 0, "Vzz_axis": "along c"}}}, "ground_state": {"method": "r²SCAN", "program": "dft", "energy_above_hull_meV_per_atom": 134, "magnetic_order": "none"}, "notes_on_the_results": {"notes": ["By Löwdin's projections, Sn's valence shell holds 1.47 s and 2.85 p electrons, of which the p orbital along the axis of Vzz holds 1.12 electrons, and the two across it 0.87 each on average. These counts move charge from anions to cations, so they compare only between sites with like neighbours, and to about 0.03 electron. In our tests such counts followed large changes of a gradient, but not always those of about 10%. In a few test crystals an s electron was worth about +3.6 mm/s of shift, and a p electron −0.4."]}, "run_times": {"this_property": ["r²SCAN single point with electric field gradients (10 atoms, 1,800 k-points): 28 s on 16 vCPUs (Intel Xeon).", "r²SCAN single point with electric field gradients (10 atoms, 800 k-points): 76 s on 4 vCPUs (Intel Xeon).", "r²SCAN single point (10 atoms, 384 k-points): 42 s on 4 vCPUs (Intel Xeon).", "Together these used 15 vCPU-minutes."]}}